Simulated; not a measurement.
{"formula": "CuGaSeS", "space_group": "I2_12_12_1", "property": "point defect", "of": {"defect": "F on Se's site"}, "method": {"name": "r²SCAN supercell at one k-point, searched from several starting structures in PBEsol, corrected for its size, and set against HSE06's band edges", "program": "VASP 6.6.1, with our DFT code for the band edges and the permittivity, and pydefect 0.10.1 for the correction", "known_error": "Twenty donors' levels were 0.15 eV from measured ones on average, but the seven deeper than 0.1 eV were 0.4 off and the worst 1.4; formation energies were 0.5 eV off for Schottky and Frenkel pairs, nearly all in halides, and a like calculation of neutral oxygen vacancies was 0.8 eV off."}, "notes": ["Charges from +1 to −1 were calculated, in a supercell of 48 atoms whose images lie 10.2 Å apart. There, at one mean-value k-point, away from Γ, VASP relaxed eleven defect structures with PBEsol, and then, with r²SCAN, the best at each charge that the defect held. A relaxation stops, often at its first step in the second functional, once it is predicted to gain under 4 meV more in the first or 8 meV in the second, and that gain is counted. One that runs out of steps may have up to 50 meV left. The size correction (after Kumagai and Oba) uses a static permittivity of 10.4 to 11.2 by axis.", "F₂ is taken as no richer than at 1000 K and 1 bar, and all else is at 0 K.", "Only the nearest neighbours are listed, so longer bonds may be left out.", "The remaining notes are on the crystal's structure and ground state.", "r²SCAN puts Cu's and Ag's filled d levels too high, so such a compound's gap is typically 0.6 to 1.1 eV too narrow, and can close."], "caution": "Some of these results are doubtful; see the notes after them.", "values": {"host_band_gap_eV": 1.74, "stable_charges": [1, -1], "transition_levels": [{"charges": "+1/-1", "above_valence_band_eV": 1.07, "below_conduction_band_eV": 0.67}], "formation_energy_with_fermi_level_at_valence_band_top_eV": {"+1": 0.7, "0": 2.0, "-1": 2.85}, "formation_energy_with_fermi_level_in_mid_gap_eV": 1.57, "growth_for_these_energies": {"favours_the_defect": "most", "chemical_potentials_from_elements_at_0_K_eV": {"F": -3.71, "Se": -0.91}, "in_equilibrium_with": ["the phases into which the crystal would decompose, in its place", "elemental Cu", "solid CuGaSe₂ from the Materials Project", "solid GaF₃ from the Materials Project", "solid GaSe from the Materials Project"]}}, "structure": {"cell": {"a": 5.437, "b": 5.477, "c": 10.821}, "sites": [["Cu", "4c", 0, 0.25, 0.1101], ["Ga", "4c", 0, 0.25, 0.6216], ["Se", "4a", 0.7593, 0, 0.25], ["S", "4b", 0.25, 0.9949, 0]], "relaxed_in": "r²SCAN", "starting_structure": "a calculated one from the Materials Project"}, "ground_state": {"method": "r²SCAN", "program": "our DFT code", "energy_above_hull_meV_per_atom": 8, "magnetic_order": "none"}, "notes_on_the_results": {"notes": ["Aligned by the mean electrostatic potential, HSE06's valence-band top lies 0.64 eV below r²SCAN's, and its conduction-band bottom 0.19 eV above r²SCAN's, whose gap is 0.91 eV with the supercell's settings. Unless it is said below, a deep level stays put while those edges move, so its depth changes by that edge's shift.", "The level (+1/−1) takes more than one electron at once (negative U), and there the charge 0 lies 0.23 eV higher.", "At a charge of +1, it has 2 Ga at 2.00 Å, where Se had 2 Ga at 2.41 Å and 2 Cu at 2.42 Å (of which 2 Cu are now 3.40 to 3.46 Å away), and lies 0.8 Å off the site. At a charge of −1, it has 1 Ga at 1.85 Å and 1 Cu at 2.38 Å, where Se had 2 Ga at 2.41 Å and 2 Cu at 2.42 Å (of which 1 Cu is now 3.12 Å away and 1 Ga is now 2.61 Å away), and lies 1.1 Å off the site, and one Ga atom has moved 0.9 Å towards the defect's site.", "These energies put the crystal 8 meV per atom above its competing phases of other formulas, which is within the functional's error, so it is taken as level with them, which narrows the chemical potentials' range or fixes them.", "The following capture's numbers are only for information, and aren't settled, since its level may in truth be shallow. At a charge of 0 the defect can capture an electron from the conduction-band bottom, which frees 0.90 eV. The atoms then move, by 8.2 amu^½ Å in mass-weighted distance, and give 0.90 eV to phonons, which is more than that, so it gives off no light. Of that relaxation, 0.06 eV is the correction for the cell's size, mostly for the ions' polarisation beyond it. The motion and its forces are only those within the cell. By the forces that set off that motion, the phonons' mean energy is 18 meV, and so the Huang–Rhys factor is 51. The two states' parabolas cross 0.00 eV up, which is the classical barrier to capture without light. Any error in HSE06's gap passes into these energies. This capture is at the level (0/−1), 0.85 eV above the valence-band top and 0.90 eV below the conduction-band bottom. That isn't among the levels above, since the state at a charge of 0 misses being stable by 0.23 eV where it comes nearest. In that state, with one unpaired electron and 39% of the atoms' spin on one Ga, it has 2 Ga at 1.82 to 2.60 Å, where Se had 2 Ga at 2.41 Å and 2 Cu at 2.42 Å (of which 2 Cu are now 2.71 to 3.23 Å away), and lies 0.8 Å off the site.", "Not every starting structure settled in the search for a distortion that traps an electron at a charge of +1, so a lower state at a charge of 0 may have been missed.", "These further numbers aren't settled. At a charge of 0 the search for a trapped electron found one that is bound by 0.30 eV, but its level reached the gap's other edge, where this method can't follow it. The distortion that traps the electron costs 0.51 eV, so that its light would peak at 0.93 eV."]}, "run_times": {"this_property": ["Our DFT code, r²SCAN single point (8 atoms, 72 k-points): 7 s on 4 vCPUs (Intel Xeon 6975P-C).", "Our DFT code, HSE06 single point with band energies (8 atoms, 5×5×5 k-mesh, bands at 1 k-point): 80 s on 16 vCPUs (AMD EPYC).", "Our DFT code, r²SCAN single point with band energies (8 atoms, 128 k-points, bands at 4 k-points): 19 s on 4 vCPUs (AMD EPYC).", "Our DFT code, r²SCAN DFPT Γ-point phonons, permittivity and Born charges with their ground state (8 atoms, 128 k-points, 10×10×10 k-mesh for the density and further k-points of its own for the field's response): 81 s on 16 vCPUs (AMD EPYC).", "pydefect, finite-size charge corrections, 15 runs: 2 to 4 s each on 4 vCPUs, summing to 38 s.", "Its runs, timed or not, include those on the perfect crystal, and any on an element, but not those behind its hull of competing phases."]}}